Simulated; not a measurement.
{"formula": "Hf6CuTe2", "space_group": "P-62m", "property": "relaxed structure and formation energy", "method": {"name": "r²SCAN", "program": "dft", "known_error": "On compounds other than oxides and halides in our tests, it missed measured formation enthalpies by 0.06 eV per atom and volumes by 1.6% on average. Its competing phases and elements may have used any of our builds. Put on one zero, their energies agreed within 0.13 meV per atom in nine of ten, but about one magnetic run in fifty ended in another state."}, "notes": ["A learned potential took the relaxation's first steps, and DFT finished it. No distortion of lower symmetry was looked for, except any that an order of spins or orbitals brings, so the crystal may be unstable against one.", "The values with spin–orbit coupling rest on a further run, with no atom moved. All the others leave it out.", "The hull is built from a list of measured and predicted phases of these elements, in the same method. Most of those were relaxed by a learned potential and then loosely by DFT, which in a few left the potential's cell as it was.", "In our tests the cohesive energies of 22 transition metals missed by 0.4 eV per atom on average, and a compound carries its elements' errors in proportion.", "The states at the Fermi level are averaged over about 0.1 eV.", "A label such as Hf1 counts that element's sites, in the structure's order.", "The formation energy is relative to hcp Hf, fcc Cu and trigonal Te.", "Our list of phases has no other structure of this formula, so none was compared."], "values": {"formation_energy_eV_per_atom": -0.418, "energy_above_hull_meV_per_atom": 20, "cohesive_energy_eV_per_atom": 5.6, "band_gap_eV": 0.0, "states_at_fermi_level_per_eV_per_atom": 0.38, "unenhanced_sommerfeld_coefficient_mJ_per_K2_per_mol_of_atoms": 0.9, "density_g_per_cm3": 12.42, "volume_Å3_per_atom": 20.64, "magnetic_order": "none", "formation_energy_with_spin_orbit_eV_per_atom": -0.415, "band_gap_with_spin_orbit_eV": 0.0, "states_at_fermi_level_with_spin_orbit_per_eV_per_atom": 0.4, "dimensions_of_bonding": 3, "is_polar": false, "nearest_neighbours_Å": {"Hf–Cu": 2.61, "Hf–Te": 2.94}, "neighbours": {"Hf1": "4 Te at 2.97 Å, 1 Cu at 3.04 Å and 8 Hf (4 at 3.25, 2 at 3.29 and 2 at 3.77 Å)", "Hf2": "2 Cu at 2.61 Å (93° apart), 2 Te at 2.94 Å and 10 Hf (8 at 3.12 to 3.29 and 2 at 3.77 Å)", "Cu": "9 Hf (6 at 2.61 and 3 at 3.04 Å)", "Te": "9 Hf (3 at 2.94 and 6 at 2.97 Å)"}, "shortest_distances_of_other_pairs_Å": {"Cu–Cu": 3.77}, "lowest_mixture_of_other_formulas": [{"formula": "Hf3Te2", "space_group": "I4/mmm", "share_of_atoms": 0.556, "formation_energy_eV_per_atom": -0.698, "structure_is_from": "the Materials Project"}, {"formula": "Hf2Cu", "space_group": "I4/mmm", "share_of_atoms": 0.333, "formation_energy_eV_per_atom": -0.153, "structure_is_from": "the Materials Project"}, {"formula": "Hf", "share_of_atoms": 0.111}], "energy_above_that_mixture_meV_per_atom": 20}, "structure": {"cell": {"a": 7.542, "c": 3.771}, "sites": [["Hf", "3f", 0.4036, 0, 0], ["Hf", "3g", 0.7615, 0, 0.5], ["Cu", "1a", 0, 0, 0], ["Te", "2d", "1/3", "2/3", 0.5]], "relaxed_in": "r²SCAN", "before_relaxation": {"source": "a calculated one from the Alexandria database", "space_group": "P-62m", "cell": {"a": 7.593, "c": 3.768}, "sites": [["Hf", "3f", 0.4032, 0, 0], ["Hf", "3g", 0.7604, 0, 0.5], ["Cu", "1a", 0, 0, 0], ["Te", "2d", "1/3", "2/3", 0.5]]}}, "notes_on_the_results": {"notes": ["Through its 4 Te, Hf1 shares edges with 8 Hf, and corners with 16 Hf (Hf–Te–Hf 67 to 141°). Through its 2 Te, Hf2 shares edges with 2 Hf, and corners with 12 Hf (Hf–Te–Hf 67 to 141°). That count leaves out Cu.", "No lower state came from starting with parallel spins."]}, "run_times": {"relaxation_and_ground_state": ["The learned potential PET-MAD, first guess at the structure, which DFT may not use (9 atoms): 10 s on 4 vCPUs (AMD EPYC).", "r²SCAN single point, 5 runs (9 atoms): from 13 s (250 k-points, light settings) to 51 s (54 k-points, spin-polarised) on 4 vCPUs, summing to 2.5 min.", "r²SCAN relaxation (9 atoms, 250 k-points, 8 steps): 47 s on 4 vCPUs (AMD EPYC).", "r²SCAN single point with band energies (9 atoms, 297 k-points, bands at 128 k-points): 21 s on 16 vCPUs (AMD EPYC).", "r²SCAN single point with density of states (9 atoms, 128 k-points, 1,024-point k-mesh for the density of states): 34 s on 4 vCPUs (Intel Xeon).", "r²SCAN+SOC single point with density of states (9 atoms, 128 k-points, 1,024-point k-mesh for the density of states): 38 s on 16 vCPUs (AMD EPYC).", "Together these used 32 vCPU-minutes."]}}